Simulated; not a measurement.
{"series": "RuF* + H* → Ru* + HF*, on the clean faces of conductors", "what_changes": "the face", "about": "These values are gathered from the members' own records, and the series may have further members that aren't given here. A pair of members is compared in the methods that have both. The methods disagree on it if two put it in opposite orders, each by more than any stated margin, and it's otherwise too close to tell if one is within that margin. Signs are counted likewise. A percentage is null where the mean size is within the margin. Agreement between methods doesn't show that they're right.", "quantities": [{"quantity": "the reaction's energy, in eV", "methods_and_checks": ["Plane-wave PAW DFT. rev-vdW-DF2 made the structures and vibrations, from starts that learned potentials proposed, and r²SCAN+rVV10, optB88-vdW and RPBE are single points on those structures. optB88-vdW is close kin to rev-vdW-DF2, so their agreement shows little, and RPBE has no dispersion, so it binds large fragments too weakly. A star marks what is adsorbed. Each fragment is alone in its cell on a clean face, where a film that grows is crowded and rough. Energies are electronic, with no zero-point energy unless they say so. Against 9 binding energies of H, O and small molecules on Ru, Rh and Ir, derived from measurements, the mean absolute error was 0.33 eV (29% of the mean size) in rev-vdW-DF2, 0.49 (43%) in r²SCAN+rVV10, 0.33 (29%) in optB88-vdW and 0.29 (25%) in RPBE. In rev-vdW-DF2, all of them were too strong. RPBE's error is mostly that of NH₃ and two alkanes, which it binds too weakly or not at all. In rev-vdW-DF2, 7 differences between them of over 0.2 eV (0.61 on average) were 25% off, and 100% had the right sign. So rev-vdW-DF2 missed our pass mark (0.2 eV and 25%, with differences under 50% off and 85% right in sign). Trends between faces are barely tested. No measured case had a halogen, a precursor or a large ligand, or was on Mo or a compound. In all 26 whole reactions that were checked against tabulated enthalpies (of metal halides, carbonyls and RuO₄), all four methods put the way from the gaseous precursor to the film too far uphill, by a mean 1.6 to 1.9 eV a molecule (47% to 57% of the mean size). Their spread doesn't show this error, and how it's shared among the steps is unknown."], "members": [{"member": "CsCl-type RuSi(110)", "rev-vdW-DF2": 1.02, "r²SCAN+rVV10": 0.95, "optB88-vdW": 1.01, "RPBE": 0.82}, {"member": "Ru(0001)", "rev-vdW-DF2": 1.49, "r²SCAN+rVV10": 1.6, "optB88-vdW": 1.47, "RPBE": 1.49}, {"member": "RuAl(100)", "rev-vdW-DF2": 1.14, "r²SCAN+rVV10": 1.06, "optB88-vdW": 1.26, "RPBE": 1.15}, {"member": "RuAl(110)", "rev-vdW-DF2": 1.49, "r²SCAN+rVV10": 1.62, "optB88-vdW": 1.47, "RPBE": 1.45}], "agreement": {"margin": 0.05, "all methods but RPBE": {"on_each_member's_sign": {"agree": 4, "disagree": 0}, "on_each_pair's_order": {"agree": 5, "disagree": 0, "too_close_to_tell": 1}}, "all methods": {"on_each_member's_sign": {"agree": 4, "disagree": 0}, "on_each_pair's_order": {"agree": 5, "disagree": 0, "too_close_to_tell": 1}}, "r²SCAN+rVV10 against rev-vdW-DF2": {"on_each_member's_sign": {"agree": 4, "disagree": 0}, "on_each_pair's_order": {"agree": 5, "disagree": 0, "too_close_to_tell": 1}, "mean_difference": 0.0225, "mean_absolute_difference_as_percent_of_the_mean_size": 7.6, "mean_absolute_difference_in_changes_between_members_as_percent_of_their_mean_size": 46.0}, "optB88-vdW against rev-vdW-DF2": {"on_each_member's_sign": {"agree": 4, "disagree": 0}, "on_each_pair's_order": {"agree": 5, "disagree": 0, "too_close_to_tell": 1}, "mean_difference": 0.0175, "mean_absolute_difference_as_percent_of_the_mean_size": 3.3, "mean_absolute_difference_in_changes_between_members_as_percent_of_their_mean_size": 24.4}, "RPBE against rev-vdW-DF2": {"on_each_member's_sign": {"agree": 4, "disagree": 0}, "on_each_pair's_order": {"agree": 5, "disagree": 0, "too_close_to_tell": 1}, "mean_difference": -0.0575, "mean_absolute_difference_as_percent_of_the_mean_size": 4.9, "mean_absolute_difference_in_changes_between_members_as_percent_of_their_mean_size": 38.1}}}, {"quantity": "the barrier, as the rise from the reactants to the highest of them, the top and the products, in eV", "methods_and_checks": ["Plane-wave PAW DFT. rev-vdW-DF2 made the structures and vibrations, from starts that learned potentials proposed, and r²SCAN+rVV10, optB88-vdW and RPBE are single points on those structures. optB88-vdW is close kin to rev-vdW-DF2, so their agreement shows little, and RPBE has no dispersion, so it binds large fragments too weakly. A star marks what is adsorbed. Each fragment is alone in its cell on a clean face, where a film that grows is crowded and rough. Energies are electronic, with no zero-point energy unless they say so. Against 15 barriers of small molecules on Ru, Rh, Ir and NiAl, derived from measurements (three are those of functionals that match molecular beams, one of them RPBE), the mean absolute error was 0.41 eV (46% of the mean size) in rev-vdW-DF2, 0.50 (55%) in r²SCAN+rVV10, 0.35 (39%) in optB88-vdW and 0.16 (18%) in RPBE. On average rev-vdW-DF2 put the 7 from the gas 0.56 eV (77%) too low, the 5 splittings on the surface 0.29 eV (31%) too low and the 3 recombinations 0.28 eV (22%) too high. In rev-vdW-DF2, 29 differences between them of over 0.2 eV (0.87 on average) were 58% off, and 86% had the right sign. So rev-vdW-DF2 missed our pass mark (0.2 eV and 25%, with differences under 50% off and 85% right in sign). RPBE met it. Trends between faces are barely tested. No measured case had a halogen, a precursor or a large ligand, or was on Mo or a silicide. In all 26 whole reactions that were checked against tabulated enthalpies (of metal halides, carbonyls and RuO₄), all four methods put the way from the gaseous precursor to the film too far uphill, by a mean 1.6 to 1.9 eV a molecule (47% to 57% of the mean size). Their spread doesn't show this error, and how it's shared among the steps is unknown."], "members": [{"member": "CsCl-type RuSi(110)", "rev-vdW-DF2": 1.03, "r²SCAN+rVV10": 0.95, "optB88-vdW": 1.03, "RPBE": 0.82}, {"member": "Ru(0001)", "rev-vdW-DF2": 1.6, "r²SCAN+rVV10": 1.7, "optB88-vdW": 1.6, "RPBE": 1.63}, {"member": "RuAl(100)", "note": "The Ru–F distance is already 2.63 Å in the minimum before this saddle, which is past what counts as a bond. ", "rev-vdW-DF2": 1.29, "r²SCAN+rVV10": 1.2, "optB88-vdW": 1.42, "RPBE": 1.43}, {"member": "RuAl(110)", "rev-vdW-DF2": 1.67, "r²SCAN+rVV10": 1.81, "optB88-vdW": 1.68, "RPBE": 1.73}], "agreement": {"margin": 0.05, "all methods but RPBE": {"on_each_member's_sign": {"agree": 4, "disagree": 0}, "on_each_pair's_order": {"agree": 6, "disagree": 0}}, "all methods": {"on_each_member's_sign": {"agree": 4, "disagree": 0}, "on_each_pair's_order": {"agree": 6, "disagree": 0}}, "r²SCAN+rVV10 against rev-vdW-DF2": {"on_each_member's_sign": {"agree": 4, "disagree": 0}, "on_each_pair's_order": {"agree": 6, "disagree": 0}, "mean_difference": 0.0175, "mean_absolute_difference_as_percent_of_the_mean_size": 7.3, "mean_absolute_difference_in_changes_between_members_as_percent_of_their_mean_size": 39.0}, "optB88-vdW against rev-vdW-DF2": {"on_each_member's_sign": {"agree": 4, "disagree": 0}, "on_each_pair's_order": {"agree": 6, "disagree": 0}, "mean_difference": 0.035, "mean_absolute_difference_as_percent_of_the_mean_size": 2.5, "mean_absolute_difference_in_changes_between_members_as_percent_of_their_mean_size": 17.9}, "RPBE against rev-vdW-DF2": {"on_each_member's_sign": {"agree": 4, "disagree": 0}, "on_each_pair's_order": {"agree": 6, "disagree": 0}, "mean_difference": 0.005, "mean_absolute_difference_as_percent_of_the_mean_size": 7.9, "mean_absolute_difference_in_changes_between_members_as_percent_of_their_mean_size": 48.4}}}]}